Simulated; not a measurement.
{"formula": "Sr5Mn2N6", "space_group": "C2/c", "property": "altermagnetism and spin splitting", "method": {"name": "r²SCAN", "program": "dft", "known_error": "Its classing of a given order agreed with a second analysis for all 137 antiferromagnets in our tests, so it is as sure as the calculated order and structure."}, "notes": ["The remaining notes are on the crystal's structure and ground state.", "r²SCAN can choose the wrong magnetic order, or give one to a crystal that really has none."], "caution": "The crystal's structure or ground state is in some doubt; see the notes after the results.", "values": {"is_altermagnet": false, "largest_spin_moment_within_a_sphere_μB": 1.83, "best_other_order_less_best_altermagnet_meV_per_magnetic_atom": -13}, "structure": {"cell": {"a": 10.217, "b": 6.693, "c": 13.211, "beta": 101.85}, "sites": [["Sr", "4e", 0, 0.1236, 0.25], ["Sr", "8f", 0.0636, 0.2358, 0.9972], ["Sr", "8f", 0.1587, 0.4052, 0.7163], ["Mn", "8f", 0.2281, 0.3878, 0.4332], ["N", "8f", 0.062, 0.4546, 0.374], ["N", "8f", 0.1494, 0.0434, 0.6424], ["N", "8f", 0.2182, 0.0619, 0.4335]], "relaxed_in": "r²SCAN", "starting_structure": "a calculated one from the Materials Project"}, "ground_state": {"method": "r²SCAN", "program": "dft", "energy_above_hull_meV_per_atom": 50, "magnetic_order": "antiferromagnetic"}, "notes_on_the_results": {"notes": ["In the calculated order, spins are opposed in all of the Mn–Mn pairs at 2.53 Å. The real crystal's pattern can be another.", "It isn't an altermagnet, since an inversion takes one spin's atoms to the other's, which makes the two spins' bands the same at every k-point. Of the orders that were searched, the best altermagnet lies 13 meV per Mn higher. That compares the best order of each sort on the structure and k-points of the search's rougher runs, and so leaves out what each gains by relaxing.", "The remaining notes are on the crystal's structure and ground state.", "Against the structure on which the magnetic orders were first compared, the lowest one's relaxation strains the crystal by up to 2.5% and shifts atoms by up to 0.14 Å.", "Without a U, the gap in r²SCAN of a compound with moments on an open d shell can be several times too narrow."]}}